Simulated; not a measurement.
{"formula": "PbNb3S6", "space_group": "P6_3/mcm", "property": "Seebeck coefficient against doping and temperature", "of": {"carriers": "holes"}, "method": {"name": "Boltzmann equation at a constant relaxation time, on HSE06's bands with spin–orbit coupling, as our own script fitted them to its levels and r²SCAN's", "program": "The DFT code and BoltzTraP2 26.3.1", "known_error": "In our tests on five undoped semimetals at 300 K, it had the wrong sign in two, and missed the measured coefficients by 8 to 79 μV/K, while it gave another, Fe₂VAl, a false gap of about 1 eV. In later tests with the DFT code on ScAs and WSi₂, whose bands overlap by over 1 eV, it had the right signs, and missed their small coefficients by up to 7 μV/K. Our only test on a doped crystal whose bands overlap by over 0.1 eV in r²SCAN was Cu₃SbSe₄, which is really a semiconductor, and there it missed measured coefficients by up to 370 μV/K. Our checks add no k-points between the lines that a note describes, so a value can occasionally be off by several times what they show, above all where many bands cross near an edge, as in a supercell."}, "notes": ["Each mass is that of one parabolic band with as many holes and the same conductivity or Seebeck coefficient. Those are of the holes alone, and count the undoped crystal's own among them.", "While one sign of carrier conducts, the coefficient depends on how the relaxation time changes with energy, and not on its length. The second set of values has scattering in proportion to the density of states, which in doped crystals missed measurements by more, nearly always falling short, and sometimes had the wrong sign. Among undoped semimetals it had the measured sign in CoSi, NbP, NbAs, TaAs and ScAs, but on r²SCAN's bands not in Fe₂VAl.", "Doping only moves the Fermi level in the static crystal's bands, which is crude at 10²¹ per cm³. Phonon drag and polarons are left out, and whether the crystal can be so doped or so heated isn't calculated."], "caution": "Some of these results are doubtful; see the notes after them.", "structure": {"cell": {"a": 5.842, "c": 14.881}, "sites": [["Pb", "2b", 0, 0, 0], ["Nb", "2a", 0, 0, 0.25], ["Nb", "4c", "1/3", "2/3", 0.25], ["S", "12k", 0.3359, 0, 0.1462]], "relaxed_in": "r²SCAN", "starting_structure": "a calculated one from the Materials Project"}, "values": {"net_doping_per_cm3": [1e+18, 1e+19, 1e+20, 1e+21], "seebeck_coefficient_microvolt_per_K": {"300 K": [12, 12, 11, 9], "600 K": [23, 23, 23, 18], "900 K": [34, 34, 33, 26]}, "seebeck_coefficient_with_scattering_by_density_of_states_microvolt_per_K": {"300 K": [2, 1, 1, -2], "600 K": [3, 3, 2, -3], "900 K": [3, 3, 2, -4]}, "seebeck_coefficient_by_axis_microvolt_per_K": {"a": {"300 K": [12, 12, 11, 9], "600 K": [23, 23, 23, 18], "900 K": [34, 34, 33, 26]}, "c": {"300 K": [13, 13, 13, 13], "600 K": [27, 27, 27, 26], "900 K": [45, 45, 44, 44]}}, "conductivity_over_relaxation_time_1e18_per_ohm_m_s": {"300 K": [110, 110, 120, 130], "600 K": [110, 110, 110, 130], "900 K": [110, 110, 110, 120]}, "conductivity_over_relaxation_time_by_axis_1e18_per_ohm_m_s": {"a": {"300 K": [170, 170, 170, 190], "600 K": [160, 170, 170, 190], "900 K": [160, 160, 160, 180]}, "c": {"300 K": [4.8, 4.8, 4.9, 5.6], "600 K": [4.8, 4.8, 4.9, 5.6], "900 K": [4.8, 4.8, 4.9, 5.6]}}, "undoped_seebeck_coefficient_microvolt_per_K": {"300 K": 12, "600 K": 23, "900 K": 34}, "undoped_seebeck_coefficient_with_scattering_by_density_of_states_microvolt_per_K": {"300 K": 2, "600 K": 3, "900 K": 3}, "undoped_seebeck_coefficient_by_axis_microvolt_per_K": {"a": {"300 K": 12, "600 K": 23, "900 K": 34}, "c": {"300 K": 13, "600 K": 27, "900 K": 45}}, "undoped_conductivity_over_relaxation_time_1e18_per_ohm_m_s": {"300 K": 110, "600 K": 110, "900 K": 110}, "undoped_conductivity_over_relaxation_time_by_axis_1e18_per_ohm_m_s": {"a": {"300 K": 170, "600 K": 160, "900 K": 160}, "c": {"300 K": 4.8, "600 K": 4.8, "900 K": 4.8}}, "undoped_carriers_of_each_sign_per_cm3": {"300 K": 2.8e+21, "600 K": 2.8e+21, "900 K": 2.8e+21}, "fermi_level_below_the_valence_band_top_eV": {"300 K": [0.82, 0.82, 0.83, 0.9], "600 K": [0.82, 0.82, 0.82, 0.9], "900 K": [0.81, 0.81, 0.82, 0.89]}, "conductivity_mass_in_electron_masses": {"300 K": [0.99, 0.99, 1.0, 1.1], "600 K": [1.0, 1.0, 1.0, 1.1], "900 K": [1.0, 1.0, 1.1, 1.1]}, "seebeck_mass_in_electron_masses": {"300 K": [0.9, 0.9, 0.89, 0.8], "600 K": [0.92, 0.92, 0.91, 0.82], "900 K": [0.91, 0.91, 0.9, 0.82]}, "highest_power_factor_over_relaxation_time_1e10_W_per_m_K2_s": {"300 K": 1.5, "600 K": 6.1, "900 K": 13}, "doping_at_that_power_factor_per_cm3": {"300 K": 1e+17, "600 K": 1e+17, "900 K": 1e+17}, "seebeck_coefficient_at_that_power_factor_microvolt_per_K": {"300 K": 12, "600 K": 23, "900 K": 34}, "overlap_of_these_bands_eV": 1.62}, "ground_state": {"method": "r²SCAN", "program": "dft", "energy_above_hull_meV_per_atom": 0, "magnetic_order": "none"}, "notes_on_the_results": {"notes": ["The bands are r²SCAN's, corrected by a fit to HSE06's own levels at 36 k-points. Near the edges the fit misses a point that is left out of it by about 6 meV, on average.", "The bands have an overlap of 1.62 eV, against an overlap of 1.34 eV in r²SCAN with spin–orbit coupling. A narrow gap or an overlap can change much with the method, and these results with it. HSE06 was made self-consistent on a thin k-mesh, which can widen a narrow gap by about 0.05 eV.", "The sums count the calculated bands' states within 1.2 eV of the band edges, with BoltzTraP2's limit on the Fermi function's argument (fd._FD_XMAX) set to 60. For the second set, our script finds the mean squared velocity at each energy in bins of 0.005 meV, on up to eight randomly shifted k-meshes.", "BoltzTraP2 interpolated the bands from 654 k-points that symmetry leaves distinct, and misses further points in and around the overlap by about 1 meV. The crystal's lattice planes lie up to 14.9 Å apart, so each k-point near a band edge was put on a line of 12 across the zone, at right angles to those planes. As a check, the sums were repeated with lines of half as many, and with a Fourier series that is smoother from one line to the next, and on a coarser mesh of the interpolated bands, each time with other random shifts. That changes the given tables of Seebeck coefficients and conductivities by 2% or less, with a coefficient's size taken as at least 86 μV/K and at most 500.", "If the real crystal has a gap, even HSE06 may leave it too narrow or closed, since the structure was relaxed without one, which can move the bonds that set it.", "The undoped crystal's own electrons and holes change the coefficient by 10 μV/K or more up to 10²¹ per cm³ at 300 K, up to 10²¹ at 600 K and up to 10²¹ at 900 K, and the second set's often at heavier doping and lower temperature too. Those values hang on the overlap, and on giving electrons and holes the same relaxation time.", "The undoped values hang on the overlap, and the coefficient above all on the assumption that electrons and holes have the same relaxation time.", "The values without an axis are for grains of all orientations side by side. It can conduct under 5% as well along c as it does at best, so the coefficient there is of little use, and a few carriers of the other sign can set it.", "The highest power factor is sought among the dopings of 10¹⁷ to 10²¹ per cm³ that give the coefficient the carriers' own sign, and leave the Fermi level within 0.5 eV of the overlap. At 300, 600 and 900 K it is still rising at one of those limits. At 300, 600 and 900 K its coefficient is under 100 μV/K in size, so the carriers' own conduction of heat would leave a poor thermoelectric."]}, "run_times": {"this_property": ["r²SCAN+SOC single point with band energies, 10 runs (20 atoms, 147 k-points): from 12 s (bands at 6 k-points) to 95 s (bands at 63 k-points) on 16 vCPUs, summing to 7.5 min.", "Gaussian-process model of a hybrid's correction to the bands, 3 runs: 1 s each on 4 vCPUs (Intel Xeon), summing to 3 s.", "HSE06+SOC single point with band energies, 5 runs (20 atoms, 18 k-points, bands at 6 k-points, light settings): 1.7 to 7.1 min each on 32 vCPUs, summing to 20 min.", "r²SCAN+SOC single point with band energies, 4 runs (20 atoms, 147 k-points): from 57 s to 3.1 min (both of those: bands at 76 k-points) on 16 vCPUs (Intel Xeon), summing to 7.6 min.", "BoltzTraP2, band interpolation and Boltzmann transport, 4 runs (20 atoms, 16 bands): from 30 s (654 irreducible k-points) to 62 s (618 irreducible k-points) on 4 vCPUs, summing to 2.9 min.", "Together these used 15 vCPU-hours."]}}